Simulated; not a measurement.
{"formula": "Sr2CuZn4Ge3", "space_group": "P-4m2", "property": "optical response and colour of a metal", "method": {"name": "r²SCAN", "program": "dft", "known_error": "In our tests on 21 metals, its reflectance near 633 nm missed the measured one by 4 percentage points in the median, but by 19 to 28 in copper, TiN and AuAl₂, and in an earlier test by 38 in VN."}, "notes": ["The spectrum is that of independent particles, without local fields or spin–orbit coupling. The free electrons' damping isn't calculated, but taken as 0.1 eV. The transitions between bands are smeared by 0.1 eV, and their lifetimes, which would smooth peaks and dips, are left out.", "A reflectance is a flat surface's at normal incidence, and the colour is that of its mirror reflection in daylight. They and ε are means over polarisations. The film is free-standing and has that mean ε, and the sunlight is AM1.5G. The sphere is far smaller than the wavelength, and a value for a range is a mean over photon energy.", "The lowest plasmon is taken as the first energy at which ε₁ rises through zero with an ε₂ under 2, or under 5 if that zero is sharp. The strongest peak of energy loss can lie far higher. Over 8 eV ε₁ often grazes zero, so the plasmon can be many eV wide, and another zero could have counted. Its energy hasn't been tested against measurement."], "values": {"unscreened_plasma_energy_of_free_electrons_eV": 4.14, "least_unscreened_plasma_energy_over_polarisations_eV": 2.98, "polarisation_of_plasmon_and_onset": "across c", "lowest_plasmon_eV": 12.99, "interband_onset_eV": null, "reflectance_percent": {"450 nm": 51, "550 nm": 51, "633 nm": 47, "650 nm": 47}, "permittivity_at_633_nm": {"ε1": 8.1, "ε2": 19}, "interband_ε2": {"0.5 eV": 29, "0.75 eV": 18, "1 eV": 21, "1.25 eV": 16, "1.5 eV": 14, "2 eV": 19, "3 eV": 16, "5 eV": 7.5}, "colour_CIELAB": {"L*": 76, "a*": -1, "b*": 0, "C*": 1}, "sunlight_absorbed_by_an_opaque_piece_percent": 47, "daylight_through_a_10_nm_film_percent": 23, "width_of_hyperbolic_range_eV": 0.0, "absorption_of_a_small_sphere_in_water_um2_per_um3": {"400 to 700 nm": 13, "700 to 1350 nm": 7.6}, "mean_interband_ε2_from_800_to_2500_nm": 18}, "structure": {"cell": {"a": 4.268, "c": 10.717}, "sites": [["Sr", "2g", 0, 0.5, 0.2485], ["Cu", "1a", 0, 0, 0], ["Zn", "1c", 0.5, 0.5, 0.5], ["Zn", "1d", 0, 0, 0.5], ["Zn", "2g", 0, 0.5, 0.8735], ["Ge", "1b", 0.5, 0.5, 0], ["Ge", "2g", 0, 0.5, 0.637]], "relaxed_in": "r²SCAN", "starting_structure": "a calculated one from the Alexandria database"}, "ground_state": {"method": "r²SCAN", "program": "dft", "energy_above_hull_meV_per_atom": 47, "magnetic_order": "none"}, "notes_on_the_results": {"notes": ["The free electrons' plasma energy is 4.14 eV (4.6 across c and 3.0 along c). The plasmon is given for light polarised across c, where the crystal conducts best. That polarisation's ε₁ first rises through zero at 1.33 eV, but with an ε₂ of 12 that is too damped to count as a plasmon. The lowest zero that is sharp, or has little loss, is the plasmon at 12.99 eV.", "Up to 8 eV, the mean ε₂ of the transitions between bands has a local peak of 20 at 2.2 eV. For light polarised across c, the ε₂ of the transitions between bands is already over 1 at 0.3 eV, the lowest energy that is looked at, so no onset is given. A clear window, in which it stays under 1 just above the plasmon, is looked for only where the plasmon lies under 5 eV.", "At 633 nm, depending on the polarisation, it reflects 45% across c and 53% along c, a contrast of 9 points by the unrounded values.", "The absorption of a small sphere of it in water has no strong, clear peak between 0.5 and 5 eV, but rises to 71 μm² per μm³ by 5 eV. The sphere's plasmon needs ε₁ near −3.5 and a small ε₂.", "From 0.53 eV to 1.32 eV, ε₁ is negative for one polarisation and positive for another, and that is the widest of several such stretches. But to count as hyperbolic it has to be larger in size than ε₂ in both, and no such range is 0.05 eV wide. Within that stretch it comes nearest at 0.69 eV, where ε is −43 + 24i across c and 19 + 23i along c."]}, "run_times": {"this_property": ["r²SCAN single point with independent-particle optics (10 atoms, 294 k-points, 147-point k-mesh for the optics, 133 bands, k·p interpolation between the k-points): 58 s on 4 vCPUs (AMD EPYC)."]}}